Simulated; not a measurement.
{"formula": "YCdInS4", "space_group": "Imma", "property": "band gap", "method": {"name": "HSE06, without phonons or spin–orbit coupling, but for the values that name the coupling", "program": "dft", "known_error": "In our tests on 150 semiconductors to which it gave 1 to 4 eV, HSE06 missed the measured gap by 0.3 eV on average, and was up to about 1 eV too narrow in ionic ones."}, "values": {"band_gap_eV": 2.14, "gap_type": "direct", "valence_top_at": "Γ", "conduction_bottom_at": "Γ", "least_direct_gap_eV": 2.14, "band_gap_with_spin_orbit_eV": 2.13}, "structure": {"cell": {"a": 7.812, "b": 7.873, "c": 11.12}, "sites": [["Y", "4a", 0, 0, 0], ["Cd", "4e", 0, 0.25, 0.6239], ["In", "4c", 0.25, 0.25, 0.25], ["S", "8h", 0, 0.0223, 0.2469], ["S", "8i", 0.2385, 0.25, 0.0109]], "relaxed_in": "r²SCAN", "starting_structure": "a calculated one from the Alexandria database"}, "ground_state": {"method": "r²SCAN", "program": "dft", "energy_above_hull_meV_per_atom": 31, "band_gap_eV": 1.63, "magnetic_order": "none"}, "notes_on_the_results": {"notes": ["The gap with spin–orbit coupling is HSE06's, less the 0.01 eV that the coupling takes from the gap in r²SCAN on this structure."]}, "run_times": {"this_property": ["HSE06 single point with band energies (14 atoms, 3×3×3 k-mesh, bands at 6 k-points): 15 s on 16 vCPUs (AMD EPYC).", "r²SCAN+SOC single point with band energies (14 atoms, 3×3×3 k-mesh, with a search for the band edges over many further k-points): 8 s on 16 vCPUs (AMD EPYC).", "Together these used 6.1 vCPU-minutes.", "Of these, the runs added for a study of the band edges with spin–orbit coupling (methods run: r²SCAN+SOC) used 2.1 vCPU-minutes.", "A calculation may also rest on runs that weren't added for it."]}}